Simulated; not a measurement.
{"formula": "GaV4S8", "space_group": "F-43m", "property": "the elastic constants, and the bulk, shear and Young's moduli, in HSE06+D3", "method": {"name": "small strains in HSE06, starting from the crystal as relaxed in HSE06+D3", "program": "dft", "run_in": "HSE06+D3", "in_general": "The crystal is relaxed in HSE06, with D3 dispersion if its ground state is in HSE06+D3 or has layers, chains or molecules, and strained slightly along each independent direction, in its magnetic order. Each cell's atoms are relaxed on a coarse k-mesh, and r²SCAN's change of stress on a fine one corrects for that, except in magnetic, correlated or nearly gapless insulators. The moduli are Hill's means at 0 K. The DFT code relaxes the crystal and each strained cell's atoms, and gives the stresses. Our own scripts combine them and fit the constants."}, "caution": "Some of these results are doubtful; see the notes after them.", "structure": {"cell": {"a": 9.65}, "sites": [["Ga", "4a", 0, 0, 0], ["V", "16e", 0.3891, 0.3891, 0.3891], ["S", "16e", 0.1351, 0.1351, 0.1351], ["S", "16e", 0.6271, 0.6271, 0.6271]], "relaxed_in": "HSE06+D3", "starting_structure": "a measured one from the Crystallography Open Database"}, "values": {"bulk_modulus_in_HSE06+D3_in_GPa": null, "shear_modulus_in_HSE06+D3_in_GPa": null, "Young's_modulus_in_HSE06+D3_in_GPa": null}, "notes_on_the_results": {"notes": ["There are no reliable elastic constants in HSE06+D3. A strained cell lies 5.5 meV per atom lower than it would if its stress were linear in the strain, so the stresses give no reliable elastic constants. That can happen where a strain lets an open shell's orbitals or spins settle into another state, or where the crystal is near an instability.", "A linear fit to the stresses all the same gives, in GPa, C₁₁ = 103, C₁₂ = 68.6, C₄₄ = 43.2 (atoms relaxed under strains of about 1%, averaged over magnetic domains). By those the crystal would be mechanically unstable. These numbers may be far off, and don't count as results."]}, "run_times": {"this_calculation": ["HSE06+D3 relaxation in a fixed cell for the elastic constants, 7 runs (26 atoms, 36 k-points, spin-polarised): from 91 s (2 steps) to 7.5 min (10 steps) on 32 vCPUs, summing to 33 min."]}}